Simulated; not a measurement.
{"formula": "RbCuO", "space_group": "I4/mmm", "property": "Seebeck coefficient against doping and temperature", "of": {"carriers": "holes"}, "method": {"name": "Boltzmann equation at a constant relaxation time, on HSE06's bands with spin–orbit coupling", "program": "The DFT code and BoltzTraP2 26.3.1", "known_error": "In our only tests with gaps over 1 eV in r²SCAN, on three oxides and TiCoSb, whose gaps reach 2.2 eV, it fell short of all 14 measured coefficients, typically by a third. Our tests had bands that were fitted to HSE06's levels at fewer k-points."}, "notes": ["Each mass is that of one parabolic band with as many holes and the same conductivity or Seebeck coefficient.", "While one sign of carrier conducts, the coefficient depends on how the relaxation time changes with energy, and not on its length. The second set of values has scattering in proportion to the density of states, which in doped crystals missed measurements by more, nearly always falling short, and sometimes had the wrong sign.", "Doping only moves the Fermi level in the static crystal's bands, which is crude at 10²¹ per cm³. Phonon drag and polarons are left out, and whether the crystal can be so doped or so heated isn't calculated.", "The remaining notes are on the crystal's structure and ground state.", "r²SCAN puts Cu's and Ag's filled d levels too high, so such a compound's gap is typically 0.8 to 1.5 eV too narrow, and can close."], "caution": "Some of these results are doubtful; see the notes after them.", "values": {"net_doping_per_cm3": [1e+18, 1e+19, 1e+20, 1e+21], "seebeck_coefficient_microvolt_per_K": {"300 K": [750, 552, 353, 148], "600 K": [790, 592, 393, 192], "900 K": [816, 618, 419, 219]}, "seebeck_coefficient_with_scattering_by_density_of_states_microvolt_per_K": {"300 K": [756, 557, 359, 152], "600 K": [783, 585, 386, 181], "900 K": [808, 610, 411, 211]}, "seebeck_coefficient_by_axis_microvolt_per_K": {"a": {"300 K": [843, 646, 453, 289], "600 K": [926, 728, 529, 323], "900 K": [933, 735, 536, 331]}, "c": {"300 K": [748, 549, 350, 143], "600 K": [780, 581, 382, 179], "900 K": [799, 600, 402, 200]}}, "conductivity_over_relaxation_time_1e18_per_ohm_m_s": {"300 K": [0.0047, 0.047, 0.46, 4.4], "600 K": [0.0039, 0.039, 0.39, 3.7], "900 K": [0.0032, 0.032, 0.32, 3.0]}, "conductivity_over_relaxation_time_by_axis_1e18_per_ohm_m_s": {"a": {"300 K": [0.00017, 0.0017, 0.017, 0.2], "600 K": [0.00041, 0.0041, 0.042, 0.48], "900 K": [0.00062, 0.0062, 0.063, 0.68]}, "c": {"300 K": [0.014, 0.14, 1.4, 13], "600 K": [0.011, 0.11, 1.1, 10], "900 K": [0.0084, 0.084, 0.83, 7.7]}}, "fermi_level_below_the_valence_band_top_eV": {"300 K": [-0.17, -0.11, -0.05, 0.02], "600 K": [-0.39, -0.27, -0.15, -0.02], "900 K": [-0.61, -0.44, -0.26, -0.07]}, "conductivity_mass_in_electron_masses": {"300 K": [6.1, 6.1, 6.1, 6.3], "600 K": [7.2, 7.2, 7.3, 7.7], "900 K": [8.8, 8.8, 8.8, 9.3]}, "seebeck_mass_in_electron_masses": {"300 K": [7.3, 7.3, 7.2, 6.0], "600 K": [5.0, 5.0, 4.9, 4.5], "900 K": [4.1, 4.1, 4.0, 3.8]}, "highest_power_factor_over_relaxation_time_1e10_W_per_m_K2_s": {"300 K": 10, "600 K": 14, "900 K": 15}, "doping_at_that_power_factor_per_cm3": {"300 K": 6e+20, "600 K": 1e+21, "900 K": 1e+21}, "seebeck_coefficient_at_that_power_factor_microvolt_per_K": {"300 K": 190, "600 K": 192, "900 K": 219}, "gap_of_these_bands_eV": 2.73}, "structure": {"cell": {"a": 9.477, "c": 5.822}, "sites": [["Rb", "8i", 0.3047, 0, 0], ["Cu", "8h", 0.3645, 0.3645, 0], ["O", "8j", 0.2286, 0.5, 0]], "relaxed_in": "r²SCAN", "starting_structure": "a measured one from the Crystallography Open Database"}, "ground_state": {"method": "r²SCAN", "program": "dft", "energy_above_hull_meV_per_atom": 0, "magnetic_order": "none"}, "notes_on_the_results": {"notes": ["The holes are so heavy that they may hop rather than move in bands, which the calculation assumes.", "HSE06's levels were calculated at every k-point. A rough fit to them, from r²SCAN's bands, served only to choose the first of those k-points.", "The bands have a gap of 2.73 eV, against a gap of 1.49 eV in r²SCAN with spin–orbit coupling.", "Within 0.3 eV of their top, the valence bands have maxima at Γ (one valley), at Γ (one valley, 0.06 eV lower) and at Γ (one valley, 0.20 eV lower).", "The sums count the calculated bands' states within 1.2 eV of the band edges, with BoltzTraP2's limit on the Fermi function's argument (fd._FD_XMAX) set to 60. For the second set, our script finds the mean squared velocity at each energy in bins of 0.005 meV, on up to eight randomly shifted k-meshes.", "BoltzTraP2 interpolated the bands from 119 k-points that symmetry leaves distinct, and misses further points near the edges by about 1 meV. As a check, the sums were repeated with those further points in the interpolation, with other random shifts. That changes the given tables of Seebeck coefficients and conductivities by 1% or less, with a coefficient's size taken as at least 86 μV/K and at most 500.", "The values without an axis are for grains of all orientations side by side. It can conduct under 5% as well in the plane of a and b as it does at best, so the coefficient there is of little use.", "The highest power factor is sought among the dopings of 10¹⁷ to 10²¹ per cm³ that give the coefficient the carriers' own sign, and leave the Fermi level within 0.5 eV of the gap. At 600 and 900 K it is still rising at one of those limits."]}, "run_times": {"this_property": ["r²SCAN+SOC single point with band energies, 4 runs (12 atoms, 32 k-points): from 11 s (bands at 26 k-points) to 19 s (bands at 76 k-points) on 16 vCPUs, summing to 59 s.", "r²SCAN+SOC single point with band energies, 2 runs (12 atoms, 32 k-points): 21 s (bands at 6 k-points) and 22 s (bands at 5 k-points) on 4 vCPUs (Intel Xeon).", "Gaussian-process model of a hybrid's correction to the bands, 5 runs: 1 to 2 s each on 4 vCPUs, summing to 6 s.", "HSE06+SOC single point with band energies, 5 runs (12 atoms, 3×3×3 k-mesh, light settings): from 86 s (bands at 12 k-points) to 99 s (bands at 9 k-points) on 32 vCPUs (Intel Xeon), summing to 7.6 min.", "HSE06+SOC single point with band energies, 3 runs (12 atoms, 3×3×3 k-mesh, light settings): from 7.3 min (bands at 51 k-points) to 8.2 min (bands at 52 k-points) on 32 vCPUs (Intel Xeon), summing to 23 min.", "BoltzTraP2, band interpolation and Boltzmann transport, 2 runs (12 atoms, 9 bands): 12 s (155 irreducible k-points) and 15 s (119 irreducible k-points) on 4 vCPUs (AMD EPYC).", "BoltzTraP2, band interpolation and search for valleys (12 atoms, 9 bands, 119 irreducible k-points): 3 s on 4 vCPUs (AMD EPYC).", "Together these used 17 vCPU-hours."]}}